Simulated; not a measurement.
{"title": "the dangling bond of (*C)₃Si• taking F from HF, on 4H-SiC(0001), with one H on each top Si atom", "sort": "a dangling bond's halogenation", "process": "chemical etching, by neutral molecules or atoms in a vacuum, with no ions, light or solvent", "equation": "(*C)₃Si• + HF(g) → (*C)₃SiF + H(g)", "notation": "A star marks an atom that is bound to the rest of the solid, a dot a dangling bond, and (g) one molecule or atom in the gas.", "surface": "4H-SiC(0001), with one H on each top Si atom. On the reacting Si atom, H was taken off, which leaves a dangling bond.", "molecules": ["HF, hydrogen fluoride"], "series": [{"series": "A dangling bond takes a halogen from a molecule (the surface: 4H-SiC(0001), with one H on each top Si atom; the site: 1; the atom's end groups: none; the atom's bonds to the solid: 3)", "what_changes": "the etchant", "here": "HF"}, {"series": "A dangling bond takes a halogen from a molecule (the etchant: HF; the atom's end groups: none; the atom's bonds to the solid: 3)", "what_changes": "the surface and its site", "here": "4H-SiC(0001), with one H on each top Si atom; site 1; (*C)₃Si"}], "method": {"slab": "The slab was cut from the bulk crystal, with 4 bilayers and an H-capped back. The lowest bilayer and its H are held. For this record DFT relaxed all but the 36 held atoms of the slab's 119 (Si₄₈C₄₈H₂₃), in a periodic cell of 10.65 by 10.65 Å at 120° (0.98 nm²) that is 25 Å high. The cell's sides and the held atoms' places were set beforehand, with our DFT code, another plane-wave PAW code.", "dft": "Plane-wave PAW DFT in VASP 6.6.1, with a cutoff of 500 eV, the Γ point alone, Gaussian smearing of 0.01 eV and a dipole correction. Each gas is one molecule in a box, at the same cutoff. The PAW datasets are VASP's C_GW_new, F_GW_new, H_GW and Si, whose projectors are applied in real space on slabs. Structures were converged on r²SCAN+rVV10's own forces, to 0.03 eV/Å unless a doubt says otherwise, by our optimiser, in which a learned potential only chooses the next point. Each energy is then a single point from a fresh start, with its total moment held at a whole number. Where a closed shell on a slab had orbitals that polarise easily, or a narrow gap, a start with opposed moments was tried too, and a triplet if that won, if the gap was narrow or, in r²SCAN+rVV10, if one atom had filled and empty levels close together. A molecule with a small gap was tried at other total moments. Other methods began from r²SCAN+rVV10's moments, and on a slab kept an open shell's total. The lowest state is given, and that search can miss a lower one. The values in HSE06-D3(BJ), rev-vdW-DF2 and RPBE are such single points on r²SCAN+rVV10's structures, and not those methods' own minima or saddles. RPBE has no dispersion term, so can put a state that dispersion binds, as it does a large adsorbed molecule, far too high. Short launches in RPBE start each run, seed its spins, and print the charges of r²SCAN+rVV10's orbitals, which they then hold still. Their energies and forces, of which VASP can warn, aren't used. HSE06's exact exchange is on VASP's coarser grid (PRECFOCK = Fast), which by an estimate puts about 1% of such cases off by 0.02 to 0.05 eV, or over 10% of a small value.", "search": "Paths were searched with the potential PET-MAD (PET-MAD-S 1.6, learned from r²SCAN without spin), with D3(BJ) added. From 1 choice of reacting atoms it relaxed 80 poses with the bonds half made, tried to climb from 4 of them to saddles, and drove the bonds from 26 other starts, and found 0 paths. 2 of the lowest paths were then tried in DFT. The record gives one that runs downhill from the gas if there is one, and otherwise the lowest, preferring those without side reactions. Each saddle has a negative curvature in DFT, and was followed down on both sides. A lower path, or another reaction altogether, may exist. Any barrier between the gas and the path's start wasn't searched for in DFT. Beside those counts, a second search from 24 new starts, with another learned potential, offered DFT two further paths. The path that is given came from it. The lowest product was also sought by a second search, from new starts.", "clusters": "A value “on a cluster” is the slab's in HSE06-D3(BJ), plus the named method's less HSE06-D3(BJ)'s on C3H10FSi, which is cut from each structure around the reacting atoms, with H on its 9 cut bonds. A gas is its own cluster. Those runs are PySCF's, all-electron and scalar-relativistic (X2C), with density fitting and no counterpoise correction. The functionals are in x2c-TZVPPall with added diffuse functions, and the VV10 and rVV10 terms are evaluated on densities that were converged without them. CCSD(T) is on restricted Hartree–Fock orbitals in x2c-TZVPPall, with a frozen core, and without the empty natural orbitals that MP2 and HSE06 hardly fill. MP2 adds those orbitals and the step to x2c-QZVPPall with diffuse functions, without extrapolating. Whatever the cluster leaves out, such as most of a molecule's binding by dispersion, stays the hybrid's. As a test of the cut, the change from r²SCAN+rVV10 to HSE06-D3(BJ) in the barrier differs by 0.01 eV between cluster and slab, or 1% of that value. In six steps of deposition, ωB97M-V's values on a cluster lay a mean 0.07 eV (6%) from its values on the whole slab in our DFT code, mostly binding more, and 0.19 eV (25%) for one adsorption.", "zero_point_terms": "They are harmonic, from the vibrations of 6 atoms at and around the reacting bonds, with all the others held. DFT's are from central differences of 0.03 Å, which soften the turning of an X–H, so that a free H₂'s or HF's reads up to about 200i cm⁻¹. "}, "known_errors": ["For five abstractions of H from silanes and germane by H or Br atoms in the gas, whose measured activation energies are 0.03 to 0.22 eV, r²SCAN+rVV10 and HSE06-D3(BJ) gave no barrier, and CCSD(T) on r²SCAN+rVV10's paths was 67% too low, so all missed our mark. These checks, and any counts of repeated searches, are from calculations in our DFT code, another code. The quickest 26 of 28 steps that were searched afresh in both codes had the same sort of outcome, though in one a search found only a part of the path. Their r²SCAN+rVV10 barriers and other energies differed by a mean 0.018 eV (under 2%), and by at most 0.05 eV but for two reaction energies (0.13 and 0.28 eV), whose searches probably found different products. The other 2 weren't compared.", "In a random 44 steps with a whole barrier, a harder search from another seed moved that by a mean 0.04 eV (3%), and lowered no highest saddle by over 0.05 eV, but in two it found only a barrier 0.3 or 0.5 eV (5 or 48%) higher. Of eight with a partial or stray path, it lowered one by 1.05 eV (75% of those barriers' mean). Of 11 with no barrier, it gave a saddle in one. ", "Energies are electronic ones, extrapolated to no smearing, with no zero-point, thermal or entropy terms and no spin–orbit coupling. They hold for this slab and coverage, and the slab's size wasn't varied for this case."], "doubts": ["Semilocal DFT spreads an unpaired electron too widely, which usually lowers a radical's barriers, and can remove them.", "Some of these results are doubtful; see the notes after them."], "reacting_bonds": {"mechanism_searched": "The reacting Si atom takes F from the molecule, whose rest leaves as a radical. Its taking H instead wasn't searched, and may be easier.", "site_and_mechanism": "directly", "bonds_to_form": ["Si85–F120"], "bonds_to_break": ["F120–H121"]}, "outcome": "One saddle was found on the path.", "values": [{"quantity": "barrier", "definition": "The energy of the saddle less that of the path's start.", "eV": {"r²SCAN+rVV10": 0.89, "CCSD(T) on a cluster": 1.12, "HSE06-D3(BJ)": 1.05, "rev-vdW-DF2": 0.88, "RPBE": 1.14, "ωB97M-V on a cluster": 0.92}, "agreement": "The slab's 3 methods with dispersion span 0.17 eV, or 19% of r²SCAN+rVV10's value.", "zero_point_term_to_add_eV": {"r²SCAN+rVV10": -0.13}}, {"quantity": "saddle's energy from the gas", "definition": "The energy of the saddle less that of the reactants apart. It's negative where the saddle lies below the gas's level.", "eV": {"r²SCAN+rVV10": 0.68, "CCSD(T) on a cluster": 1.02, "HSE06-D3(BJ)": 0.85, "rev-vdW-DF2": 0.68, "RPBE": 1.07, "ωB97M-V on a cluster": 0.8}, "agreement": "The slab's 3 methods with dispersion agree on the sign, and span 0.17 eV, or 25% of r²SCAN+rVV10's value. RPBE, without dispersion, has the same sign as r²SCAN+rVV10.", "zero_point_term_to_add_eV": {"r²SCAN+rVV10": -0.1}}, {"quantity": "reverse barrier", "definition": "The energy of the saddle less that of the path's end.", "eV": {"r²SCAN+rVV10": 1.25, "CCSD(T) on a cluster": null, "HSE06-D3(BJ)": 1.28, "rev-vdW-DF2": 1.05, "RPBE": 1.01, "ωB97M-V on a cluster": null}, "agreement": "The slab's 3 methods with dispersion span 0.23 eV, or 18% of r²SCAN+rVV10's value.", "zero_point_term_to_add_eV": {"r²SCAN+rVV10": -0.01}}, {"quantity": "adsorption energy", "definition": "The energy of the path's start less that of the reactants apart. It's negative where the gas binds, before it reacts. Only places near the reacting sites were searched.", "eV": {"r²SCAN+rVV10": -0.21, "CCSD(T) on a cluster": -0.1, "HSE06-D3(BJ)": -0.19, "rev-vdW-DF2": -0.2, "RPBE": -0.07, "ωB97M-V on a cluster": -0.12}, "agreement": "The slab's 3 methods with dispersion agree on the sign, and span 0.02 eV, or 10% of r²SCAN+rVV10's value. RPBE, without dispersion, has the same sign as r²SCAN+rVV10.", "zero_point_term_to_add_eV": {"r²SCAN+rVV10": 0.03}}, {"quantity": "reaction energy", "definition": "The energy of the products apart less that of the reactants apart. It's negative where the step releases energy. The surface after was relaxed from this path's end, and may not be in its lowest form.", "eV": {"r²SCAN+rVV10": -0.68, "CCSD(T) on a cluster": -0.73, "HSE06-D3(BJ)": -0.63, "rev-vdW-DF2": -0.45, "RPBE": -0.29, "ωB97M-V on a cluster": -0.83}, "agreement": "The slab's 3 methods with dispersion agree on the sign, and span 0.23 eV, or 34% of r²SCAN+rVV10's value. RPBE, without dispersion, has the same sign as r²SCAN+rVV10.", "zero_point_term_to_add_eV": {"r²SCAN+rVV10": -0.16}}, {"quantity": "reaction energy before anything leaves", "definition": "The energy of the path's end less that of the reactants apart.", "eV": {"r²SCAN+rVV10": -0.57, "CCSD(T) on a cluster": null, "HSE06-D3(BJ)": -0.43, "rev-vdW-DF2": -0.38, "RPBE": 0.06, "ωB97M-V on a cluster": null}, "agreement": "The slab's 3 methods with dispersion agree on the sign, and span 0.19 eV, or 33% of r²SCAN+rVV10's value. RPBE, without dispersion, has the opposite sign to r²SCAN+rVV10.", "zero_point_term_to_add_eV": {"r²SCAN+rVV10": -0.09}}, {"quantity": "desorption energy of what leaves", "definition": "The energy of the products apart less that of the path's end. It includes the surface's relaxation afterwards, and no barrier to it was searched for.", "eV": {"r²SCAN+rVV10": -0.11, "CCSD(T) on a cluster": null, "HSE06-D3(BJ)": -0.19, "rev-vdW-DF2": -0.07, "RPBE": -0.35, "ωB97M-V on a cluster": null}, "agreement": "The slab's 3 methods with dispersion agree on the sign, and span 0.12 eV, or 109% of r²SCAN+rVV10's value. RPBE, without dispersion, has the same sign as r²SCAN+rVV10.", "zero_point_term_to_add_eV": {"r²SCAN+rVV10": -0.07}}], "rate_constants": {"about": "log₁₀ of rates in s⁻¹ over one saddle at one site, by harmonic transition-state theory. Each takes its method's energies, and r²SCAN+rVV10's quantum vibrations of the atoms that the zero-point terms cover, with those under 50 cm⁻¹ raised to that. The spread is that of the methods with dispersion. It isn't the whole error, since tunnelling, other paths, anharmonic motion and the other atoms' entropy are left out. None is given where a barrier is too low for the theory, or from a molecule that the method binds by under 3kT. They haven't been checked against measurements, and aren't rates of growth or etching.", "tables": [{"of": "From the gas over the saddle. It's for a free site and an ideal gas at 1 Torr, and holds while adsorbed molecules mostly desorb again. None is given where they would mostly fill the site.", "rates": [{"celsius": 25, "log10_per_second": {"r²SCAN+rVV10": -6.4, "CCSD(T) on a cluster": -12.0, "HSE06-D3(BJ)": -9.2, "rev-vdW-DF2": -6.3, "RPBE": -12.9, "ωB97M-V on a cluster": -8.4}, "spread_in_decades": 5.7}, {"celsius": 250, "log10_per_second": {"r²SCAN+rVV10": -2.2, "CCSD(T) on a cluster": -5.4, "HSE06-D3(BJ)": -3.8, "rev-vdW-DF2": -2.1, "RPBE": -5.8, "ωB97M-V on a cluster": -3.3}, "spread_in_decades": 3.3}, {"celsius": 600, "log10_per_second": {"r²SCAN+rVV10": 0.3, "CCSD(T) on a cluster": -1.7, "HSE06-D3(BJ)": -0.7, "rev-vdW-DF2": 0.3, "RPBE": -2.0, "ωB97M-V on a cluster": -0.4}, "spread_in_decades": 2.0}]}, {"of": "From the path's start over the saddle. The molecule can desorb instead, so this doesn't rank gases by how readily they react.", "rates": [{"celsius": 25, "log10_per_second": {"r²SCAN+rVV10": -1.0, "CCSD(T) on a cluster": null, "HSE06-D3(BJ)": -3.6, "rev-vdW-DF2": -0.8, "RPBE": null, "ωB97M-V on a cluster": -1.4}}, {"celsius": 250, "log10_per_second": {"r²SCAN+rVV10": 4.5, "CCSD(T) on a cluster": null, "HSE06-D3(BJ)": 3.0, "rev-vdW-DF2": 4.7, "RPBE": null, "ωB97M-V on a cluster": null}}]}]}, "notes": ["A separate search over sites and conformers found no product of this equation alone that lies more than 0.05 eV below this path's.", "CCSD(T) on a cluster gave no energy for the path's end. A closed shell or a doublet on the cluster can't stand for the slab's spin.", "ωB97M-V on a cluster gave no energy for the path's end. A closed shell or a doublet on the cluster can't stand for the slab's spin."], "states": {"about": "All of these are r²SCAN+rVV10's, unless a key names another method. An atom's number is its place in the cell, and a bonded neighbour is any atom within about 1.3 times the sum of the covalent radii, which at a saddle can be a mere contact. Energies count from the surface before the step, with any arriving gas far away. An imaginary wavenumber is from DFT's curvature along a direction that the optimiser's model gave, so its size is roughly a lower limit. Stiff vibrations are the harmonic ones above 1300 cm⁻¹, of the atoms around the reacting bonds alone. An atom's moment is that within its Voronoi cell. A slab's gap and edges are those of the whole thin slab at its k-points, surface states and underside included, so they aren't the material's own. Where a molecule has no bound empty level, its LUMO is a state of its box. The dipole is the whole cell's, and is positive where its positive end is on top. Bader's charges are from VASP's smooth valence density, in basins that critic2 found, and in tests lay up to 0.23 e from those of our DFT code (about 6% of Si's, and 10% of H's). ", "in_order": [{"state": "the surface before the step", "is": "a minimum", "bonded_neighbours_Å": {"Si85": "C82 1.88, C73 1.88, C83 1.88"}, "bader_charges_e": {"Si85": 2.07}, "moments_muB": {"cell": 1.0, "Si85": 0.64}, "gap_eV": {"r²SCAN+rVV10": 1.74, "HSE06-D3(BJ)": 2.22}, "band_edges_from_the_vacuum_eV": {"r²SCAN+rVV10": {"highest_filled": -5.37, "lowest_empty": -3.63}, "HSE06-D3(BJ)": {"highest_filled": -5.64, "lowest_empty": -3.42}}, "dipole_e_Å": -1.05}, {"state": "the arriving gas", "is": "a molecule of HF", "lengths_Å": {"F120–H121": 0.92}, "stiff_vibrations_per_cm": [4055], "bonded_neighbours_Å": {"F120": "H121 0.92", "H121": "F120 0.92"}, "bader_charges_e": {"F120": -0.77, "H121": 0.77}, "homo_lumo_gap_eV": {"r²SCAN+rVV10": 9.72, "HSE06-D3(BJ)": 10.73}}, {"state": "the path's start", "is": "a minimum", "energy_eV": -0.21, "lengths_Å": {"Si85–F120": 3.37, "F120–H121": 0.94}, "stiff_vibrations_per_cm": [3577], "bonded_neighbours_Å": {"Si85": "C73 1.87, C82 1.87, C83 1.87", "F120": "H121 0.94", "H121": "F120 0.94"}, "bader_charges_e": {"Si85": 2.09, "F120": -0.8, "H121": 0.71, "sum over the atoms from the gas": -0.09}, "moments_muB": {"cell": 1.0, "Si85": 0.45, "H121": 0.21}, "gap_eV": {"r²SCAN+rVV10": 1.79, "HSE06-D3(BJ)": 2.26}, "dipole_e_Å": -1.42}, {"state": "the saddle", "is": "a saddle", "energy_eV": 0.68, "lengths_Å": {"Si85–F120": 2.07, "F120–H121": 1.26}, "angles_deg": {"H121–F120–Si85": 56}, "imaginary_wavenumber_per_cm": 666, "stiff_vibrations_per_cm": [1317], "bonded_neighbours_Å": {"Si85": "H121 1.73, C82 1.86, C83 1.87, C73 1.89, F120 2.07", "F120": "H121 1.26, Si85 2.07", "H121": "F120 1.26, Si85 1.73"}, "bader_charges_e": {"Si85": 2.62, "F120": -0.67, "H121": 0.05}, "moments_muB": {"cell": 1.0, "H121": 0.39, "F120": 0.29, "Si85": 0.12}, "gap_eV": {"r²SCAN+rVV10": 1.92, "HSE06-D3(BJ)": 2.65}, "dipole_e_Å": -1.13}, {"state": "the path's end", "is": "a minimum", "energy_eV": -0.57, "lengths_Å": {"Si85–F120": 1.61, "F120–H121": 2.25}, "bonded_neighbours_Å": {"Si85": "F120 1.61, C83 1.86, C73 1.87, C82 1.87", "F120": "Si85 1.61", "H121": "none"}, "bader_charges_e": {"Si85": 2.91, "F120": -0.86, "H121": -0.04}, "moments_muB": {"cell": 1.0, "H121": 0.65}, "gap_eV": {"r²SCAN+rVV10": 2.43, "HSE06-D3(BJ)": 2.98}, "dipole_e_Å": -1.11}, {"state": "the surface after the step", "is": "a minimum", "lengths_Å": {"Si85–F120": 1.61}, "bonded_neighbours_Å": {"Si85": "F120 1.61, C83 1.86, C82 1.86, C73 1.86", "F120": "Si85 1.61"}, "bader_charges_e": {"Si85": 2.92, "F120": -0.86}, "gap_eV": {"r²SCAN+rVV10": 2.83, "HSE06-D3(BJ)": 3.43}, "band_edges_from_the_vacuum_eV": {"r²SCAN+rVV10": {"highest_filled": -6.32, "lowest_empty": -3.5}, "HSE06-D3(BJ)": {"highest_filled": -6.71, "lowest_empty": -3.29}}, "dipole_e_Å": -1.14}, {"state": "the leaving gas", "is": "an atom of H", "bonded_neighbours_Å": {"H121": "none"}, "bader_charges_e": {"H121": 0.0}, "moments_muB": {"molecule": 1.0, "H121": 1.0}}]}, "structures": {"about": "Positions in Å of the reacting groups and the atoms that hold them, with the vacuum along +z. The minima and saddles are r²SCAN+rVV10's. The slab is periodic in its plane, so two bonded atoms may be printed a cell apart.", "the path's start": "C73 -0.88 4.61 14.66; C82 -3.56 3.07 14.66; C83 -3.56 6.16 14.66; Si85 -2.66 4.61 15.22; F120 -2.64 4.63 18.59; H121 -2.65 4.62 17.65", "the saddle": "C73 -0.88 4.62 14.64; C82 -3.56 3.07 14.67; C83 -3.55 6.14 14.68; Si85 -2.67 4.59 15.25; F120 -3.46 4.75 17.16; H121 -2.30 4.32 16.92", "the path's end": "C73 -0.89 4.61 14.68; C82 -3.55 3.08 14.68; C83 -3.55 6.15 14.65; Si85 -2.67 4.63 15.25; F120 -2.74 4.74 16.85; H121 -1.64 2.78 16.76"}, "notes_on_the_results": {"doubts": ["It ends on a hexagonally stacked bilayer, which is one of this polytype's two sorts of terrace.", "The products apart lie below the path's end, so the surface or the molecule has rearranged, and the desorption energy is no plain binding energy.", "Another proposed path, which might be lower, came to nothing in DFT. It reacted in another way first."]}, "run_times": ["search for the step's paths with the learned potential PET-MAD and D3(BJ) (121 atoms): 761 s on 16 vCPUs (AMD EPYC).", "starts for a second search with the learned potential PET-MAD and D3(BJ) (121 atoms): 315 s on 8 vCPUs (AMD EPYC).", "searches for saddles and their ends with a learned potential, and not DFT (121 atoms): 46 s on one shared H100.", "single points on a second search's paths with the learned potential PET-MAD and D3(BJ) (121 atoms): 89 s on 4 vCPUs (Intel Xeon).", "search for the lowest product with the learned potential PET-MAD and D3(BJ) (121 atoms): 187 s on 16 vCPUs (AMD EPYC).", "first guesses at the step's saddles with the learned potential PET-MAD and D3(BJ) (121 atoms): 257 s on 16 vCPUs (AMD EPYC).", "relaxations with a learned potential, and not DFT (120 atoms): 10 s on one shared H100.", "checks of the proposed structures with the learned potential PET-MAD and D3(BJ) (121 atoms): 38 s on 8 vCPUs (AMD EPYC).", "single points of a molecule or a capped cluster in HSE06-D3(BJ), ωB97M-V, r²SCAN+rVV10, in a triple-zeta basis, in PySCF, 6 runs (1 to 15 atoms): 7 to 250 s each on 8 vCPUs (AMD EPYC, Intel Xeon).", "CCSD(T) of a molecule or a capped cluster in a triple-zeta basis, with MP2 in a quadruple-zeta one, in PySCF, 3 runs (13 to 15 atoms): 105 to 463 s each on 16 vCPUs (AMD EPYC, Intel Xeon).", "CCSD(T) of a molecule or a capped cluster in a triple-zeta basis, with MP2 in a quadruple-zeta one, in PySCF, 3 runs (1 to 14 atoms): 4 to 89 s each on 8 vCPUs (AMD EPYC)."]}